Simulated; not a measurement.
{"formula": "YSc3Ru2", "space_group": "P4/mmm", "property": "Bader charges", "method": {"name": "r²SCAN, with Bader's analysis of the density", "program": "our DFT code", "known_error": "In our tests on over 100 crystals, our DFT code's and VASP's mean charges of an element differed by 0.01 e in the median, and by about 0.3 e at most, in perchlorates, where our DFT code's match a calculation with all the electrons."}, "notes": ["Sites are numbered by element in the order of the structure's list, and are given only where an element's atoms differ by 0.05 e or more.", "A Bader charge is not an oxidation state: in a salt it's usually smaller, and in an alloy it also counts how the atoms share the space.", "Our own script averages the atoms' charges, and gives any maximum of the density on a bond between two like atoms of a non-metal or metalloid to those atoms.", "Electrons between the atoms, as in an electride, count as an atom's unless the density has a maximum there."], "caution": "The crystal's structure or ground state is in some doubt; see the notes after the results.", "structure": {"cell": {"a": 3.249, "c": 11.648}, "sites": [["Y", "1a", 0, 0, 0], ["Sc", "1d", 0.5, 0.5, 0.5], ["Sc", "2h", 0.5, 0.5, 0.2363], ["Ru", "2g", 0, 0, 0.3595]], "relaxed_in": "r²SCAN", "starting_structure": "a calculated one from the Alexandria database"}, "values": {"mean_charges_e": {"Y": -0.17, "Sc": 1.36, "Ru": -1.95}, "charges_of_unlike_sites_e": {"Sc1": 1.51, "Sc2": 1.28}, "mean_basin_volumes_Å3": {"Y": 32.6, "Sc": 12.3, "Ru": 26.8}}, "ground_state": {"method": "r²SCAN", "program": "our DFT code", "energy_above_hull_meV_per_atom": 54, "magnetic_order": "ferromagnetic", "kind_of_order_is_decided_in_this_method": false}, "notes_on_the_results": {"notes": ["The remaining notes are on the crystal's structure and ground state.", "The magnetic order is undecided, since the lowest states are too close to rank with confidence. DFT often gives a metal weak moments that the real one lacks, so this one's may not be real."]}, "run_times": {"this_property": ["Our DFT code, r²SCAN single point with Bader charges (6 atoms, 726 k-points, spin-polarised): 57 s on 4 vCPUs (AMD EPYC)."]}}